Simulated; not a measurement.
{"formula": "CaAgSb", "space_group": "P6_3/mmc", "property": "plasma frequency and Fermi velocity", "method": {"name": "r²SCAN+rVV10", "program": "The DFT code and BoltzTraP2 26.3.1", "known_error": "In our tests on 28 metals, its plasma frequencies missed the measured ones by 13% in the median and were mostly too high, most of all in the magnets Fe and FeSn, at 1.7 and 2.6 times the measured."}, "notes": ["BoltzTraP2 interpolated the bands from 308 irreducible k-points. The sums over the Fermi surface are at 300 K, without spin–orbit coupling. The plasma frequency is Drude's, unscreened. All electrons are taken to have one mean free path λ, which isn't calculated. Correlations that make electrons heavier are left out."], "caution": "Some of these results are doubtful; see the notes after them.", "values": {"plasma_frequency_eV": 0.5, "rms_fermi_velocity_1e5_m_per_s": 3.42, "resistivity_times_mean_free_path_1e-16_ohm_m2": 792, "lowest_plasma_frequency_eV": 0.25, "highest_plasma_frequency_eV": 0.58, "resistivity_times_mean_free_path_along_best_axis_1e-16_ohm_m2": 603, "resistivity_times_mean_free_path_along_worst_axis_1e-16_ohm_m2": null}, "structure": {"cell": {"a": 4.695, "c": 7.935}, "sites": [["Ca", "2a", 0, 0, 0], ["Ag", "2c", "1/3", "2/3", 0.25], ["Sb", "2d", "1/3", "2/3", 0.75]], "relaxed_in": "r²SCAN+rVV10", "starting_structure": "a calculated one from the Open Quantum Materials Database"}, "ground_state": {"method": "r²SCAN+rVV10", "program": "dft", "energy_above_hull_meV_per_atom": 26, "magnetic_order": "none"}, "notes_on_the_results": {"notes": ["The plasma frequency is 0.58 eV in the ab plane and 0.25 along c, with a root mean square of 0.50. On their own k-mesh, these sums have 0.020 states per eV and atom at the Fermi level.", "The resistivity times λ is 603 × 10⁻¹⁶ Ω m² in the ab plane and 2100 along c, with a harmonic mean of 792. A product of over 999 isn't given as a value, since it is only rough, and the k-mesh's noise can make it far too low.", "In this method it has few carriers, whose number rests on a slight overlap of the bands, so these figures are only rough.", "The remaining notes are on the crystal's structure and ground state.", "The crystal lies 26 meV per atom above another structure of this formula, one built by analogy with a form of CaAgAs, in space group P-62m.", "Another structure of this formula, a measured one (COD 1509165) in space group Pnma, lies 18 meV per atom below the crystal.", "The ground state's bands, in r²SCAN+rVV10, touch or overlap only slightly, and that functional can close a real gap."]}, "run_times": {"this_property": ["r²SCAN+rVV10 single point with band energies, 2 runs (6 atoms, 405 k-points): 19 s (bands at 56 k-points) and 19 s (bands at 120 k-points) on 4 vCPUs (Intel Xeon).", "r²SCAN+rVV10 single point with band energies, 3 runs (6 atoms, 405 k-points): from 8 s (bands at 308 k-points) to 14 s (bands at 320 k-points) on 16 vCPUs (Intel Xeon), summing to 34 s.", "BoltzTraP2, band interpolation and Boltzmann transport, 3 runs (6 atoms, 4 bands): from 3 s (56 irreducible k-points) to 5 s (308 irreducible k-points) on 4 vCPUs (AMD EPYC), summing to 11 s.", "Together these used 12 vCPU-minutes."]}}